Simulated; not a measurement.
{"formula": "NaVO2F2", "space_group": "P2_1", "property": "point defect", "of": {"defect": "Cl on O's site", "site": ["O", "2a", 0.2162, 0.0427, 0.5582]}, "method": {"name": "HSE06 supercell at one k-point, with the atoms held where r²SCAN left them after a search in PBEsol, and corrected for its size", "program": "VASP 6.6.1, with our DFT code for the band gap and the permittivities, and pydefect 0.10.1 for the correction"}, "notes": ["Only the nearest neighbours are listed, so longer bonds may be left out.", "In such a compound of V, HSE06's gap may be too wide as well as too narrow, and the levels' depths err with it.", "The remaining notes are on the crystal's structure and ground state.", "In a chromate or an alkali metal's vanadate, the gap in r²SCAN can be too wide, as four were by 15 to 23% in our tests."], "caution": "Some of these results are doubtful; see the notes after them.", "values": {"host_band_gap_eV": 3.86, "stable_charges": [1, 0], "further_charges_may_be_stable": true, "transition_levels": [{"charges": "+1/0", "above_valence_band_eV": 2.13, "below_conduction_band_eV": 1.73}]}, "structure": {"cell": {"a": 6.38, "b": 3.532, "c": 7.151, "beta": 109.55}, "sites": [["Na", "2a", 0.1294, 0, 0.2143], ["V", "2a", 0.3638, 0.0394, 0.7854], ["O", "2a", 0.2162, 0.0427, 0.5582], ["O", "2a", 0.4065, 0.5116, 0.8598], ["F", "2a", 0.1237, 0.9988, 0.8873], ["F", "2a", 0.3587, 0.4985, 0.2423]], "relaxed_in": "r²SCAN", "starting_structure": "a measured one from the Crystallography Open Database"}, "ground_state": {"method": "r²SCAN", "program": "our DFT code", "energy_above_hull_meV_per_atom": 0, "magnetic_order": "none"}, "notes_on_the_results": {"notes": ["Charges from +1 to −1 were calculated, in a supercell of 72 atoms whose images lie 9.5 Å apart. There, at one mean-value k-point, away from Γ, VASP relaxed ten defect structures with PBEsol, and then, with r²SCAN, the best at each charge that the defect held. A relaxation stops, often at its first step in the second functional, once it is predicted to gain under 4 meV more in the first or 8 meV in the second, and that gain is counted. One that runs out of steps may have up to 50 meV left. The size correction (after Kumagai and Oba) uses a static permittivity of 6 to 23 by axis. Of two sites it is on the one that is lowest at a charge of +1, by 0.97 eV in PBEsol. Its other charges were started only there, and on another site its levels may differ.", "VASP then ran HSE06 on two of the defect's structures and on the perfect cell, with the atoms held. Those are the states that were stable in r²SCAN or might become so, and the hybrid hasn't tested any other charge. The valence-band top is the perfect cell's highest level, moved by r²SCAN's step from its k-point to the true top, and the gap of 3.9 eV is HSE06's by our DFT code.", "As the Fermi level rises through the gap, the defect's charge goes from +1 to 0. (+1/0) lies 2.13 eV above the valence-band top and 1.73 eV below the conduction-band bottom. No negative state was found to be stable in the gap.", "Counting from the valence-band top, the study from r²SCAN's energies, in the same gap, has (+1/0) at 2.56 eV.", "At a charge of +1, it has 1 V at 2.24 Å and 1 Na at 2.56 Å, where O had 1 V at 1.58 Å and 1 Na at 2.34 Å, and lies 0.4 Å off the site. At a charge of 0, with one unpaired electron and 84% of the atoms' spin on one V, it has 1 V at 2.25 Å and 1 Na at 2.52 Å, where O had 1 V at 1.58 Å and 1 Na at 2.34 Å, and lies 0.5 Å off the site.", "At a charge of +1, HSE06 leaves a force of 1.2 eV/Å, net of any in the perfect cell, on an atom, so that state might gain up to some tenths of an eV by relaxing.", "At a charge of −1 the extra electrons spread widely from each of the search's usual starting structures that settled in PBEsol, whose conduction band lies too low. So three distorted starting structures were relaxed again at a k-point where that band lies 0.07 eV higher. None gave a settled structure with those electrons localised in the gap. A DX centre isn't ruled out."], "on_the_method": {"known_error": "Twenty donors' levels were 0.13 eV from measured ones on average, but the eight deeper than 0.1 eV were 0.3 off and the worst 1.2."}}, "run_times": {"this_property": ["Our DFT code, r²SCAN single point (12 atoms, 60 k-points): 9 s on 4 vCPUs (AMD EPYC).", "Our DFT code, HSE06 single point with band energies (12 atoms, 60 k-points, bands at 4 k-points): 59 s on 16 vCPUs (AMD EPYC).", "Our DFT code, r²SCAN single point with band energies (12 atoms, 128 k-points, bands at 4 k-points): 13 s on 4 vCPUs (AMD EPYC).", "Our DFT code, r²SCAN DFPT Γ-point phonons, permittivity and Born charges with their ground state (12 atoms, 60 k-points, further k-points of its own for the field's response): 30 s on 16 vCPUs (AMD EPYC).", "pydefect, finite-size charge corrections, 10 runs: 2 to 3 s each on 4 vCPUs (AMD EPYC), summing to 29 s.", "Its runs, timed or not, include those on the perfect crystal, and the semilocal search for the defect's structures."]}}